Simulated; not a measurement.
{"formula": "Ca3Ce2NpN6", "space_group": "C2/m", "property": "orbital make-up of the electronic states", "method": {"name": "r²SCAN, with Löwdin's projections of the states", "program": "our DFT code", "known_error": "In our tests on 61 crystals, our DFT code and VASP agreed within 0.05 eV on a centre and 1 point on a share nine times in ten, but another choice of orbitals often changes a share by 10 to 60% of itself, and typically moves a centre by 0.1 eV, or by 0.3 for an early metal's d and 0.7 for a metal's p."}, "notes": ["Our DFT code projects the states on free atoms' orbitals, made orthogonal by Löwdin's method, and our own script averages over energy, so counts and shares are approximate.", "A shell's centre is the mean energy of the middle 80% of its filled states, over all its element's atoms, and its marks are the means around their 10% and 90% points. Its count includes its share of the bonds, so a formally empty shell has one too.", "What a shell has below the lowest energy that is counted, as in the 2s bands of N, O and F, is left out, so its count can be short.", "Energies are from the valence-band top, and states are counted down to −12 eV. A shell may have gaps between its marks, so its centre is a mean and needn't be a level. Weight in a distant band can pull a mark far out, and the centre too.", "In reality the 5f states of Np are much changed by spin–orbit coupling and by correlation, which are left out, so their figures are only a rough guide.", "The shares of the highest filled and the lowest empty state are means over any states that are degenerate with them. Those within 0.3 eV can differ, since a flatter band nearby can outweigh that state.", "The rest of the states lies in shells that aren't named, such as most elements' outer s, or in no orbital, as between the atoms. Most metals' empty p shells aren't projected on, so their neighbours' counts and shares take in part of that weight.", "The empty d shell of Ca is projected on for the shares, and not for the counts.", "The d shells of Ca, Ce and Np are wide enough to take in part of the neighbours' states, so their weight in the filled states can be too high.", "These states are calculated without spin–orbit coupling, which would split Ce 4f.", "The remaining notes are on the crystal's structure and ground state.", "A partly filled 5f shell has several states in r²SCAN, and a calculation can end in one that is up to 0.1 eV per atom above the lowest, with another gap and another ranking of the magnetic orders.", "The ground state's moments on neptunium are the spins alone, without the orbital moments that spin–orbit coupling brings. The real moments on neptunium, and their order, may be quite different, or they may vanish.", "r²SCAN puts the filled 5f levels of neptunium too high and the empty ones too low, so the real gap may be much wider than r²SCAN's.", "r²SCAN can choose the wrong magnetic order, or give one to a crystal that really has none."], "caution": "The crystal's structure or ground state is in some doubt; see the notes after the results.", "values": {"filled_shells": {"Ce 5d": {"electrons_per_atom": 1.7, "centre_eV": -2.74, "lower_mark_eV": -3.8, "upper_mark_eV": -1.6}, "Ce 4f": {"electrons_per_atom": 0.9, "centre_eV": -1.7, "lower_mark_eV": -2.9, "upper_mark_eV": -0.5}, "Np 6d": {"electrons_per_atom": 1.7, "centre_eV": -2.81, "lower_mark_eV": -3.7, "upper_mark_eV": -1.8}, "Np 5f": {"electrons_per_atom": 3.8, "centre_eV": -0.78, "lower_mark_eV": -2.4, "upper_mark_eV": -0.1}, "N 2p": {"electrons_per_atom": 4.2, "centre_eV": -2.29, "lower_mark_eV": -3.4, "upper_mark_eV": -1.4}}, "shares_within_0.3_eV_of_the_valence_band_top_percent": {"Np 5f": 75, "N 2p": 11, "Ce 4f": 8, "Ca 3d": 3, "Ce 5d": 3, "the rest": 1}, "shares_within_0.3_eV_of_the_conduction_band_bottom_percent": {"Ce 4f": 85, "Ca 3d": 5, "Np 5f": 4, "Ce 5d": 3, "Np 6d": 2, "N 2p": 1, "the rest": 1}, "shares_of_the_highest_filled_state_percent": {"Np 5f": 62, "Ce 4f": 19, "N 2p": 16, "Ca 3d": 1, "Ce 5d": 1, "the rest": 1}, "shares_of_the_lowest_empty_state_percent": {"Ce 4f": 86, "Np 5f": 9, "Ca 3d": 5, "the rest": 1}, "other_spins_edge_below_the_valence_band_top_eV": 1.14, "other_spins_edge_above_the_conduction_band_bottom_eV": 0.08, "top_and_bottom_have_opposite_spins": false}, "structure": {"cell": {"a": 6.155, "b": 10.661, "c": 6.053, "beta": 109.81}, "sites": [["Ca", "2a", 0, 0, 0], ["Ca", "4g", 0, 0.3334, 0], ["Ce", "4h", 0, 0.1667, 0.5], ["Np", "2d", 0, 0.5, 0.5], ["N", "4i", 0.2455, 0, 0.7202], ["N", "8j", 0.2378, 0.336, 0.7212]], "relaxed_in": "r²SCAN", "starting_structure": "a calculated one from the Alexandria database"}, "ground_state": {"method": "r²SCAN", "program": "our DFT code", "energy_above_hull_meV_per_atom": 0, "magnetic_order": "ferromagnetic", "kind_of_order_is_decided_in_this_method": false}, "notes_on_the_results": {"notes": ["The remaining notes are on the crystal's structure and ground state.", "The magnetic order is undecided, since the lowest states are too close to rank with confidence."]}, "run_times": {"this_property": ["Our DFT code, r²SCAN single point with density of states, 2 runs (12 atoms, 180 k-points, 1,210-point k-mesh for the density of states, spin-polarised): 4.2 to 4.5 min each on 16 vCPUs (Intel Xeon).", "Of these, the runs added for the analysis of the shells (methods run: r²SCAN) used 67 vCPU-minutes.", "Of these, the runs added for the analysis of the band edges (methods run: r²SCAN) used 72 vCPU-minutes.", "A calculation may also rest on runs that weren't added for it."]}}